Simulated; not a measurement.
{"formula": "Nb0.75Sc0.25B2", "space_group": "P6/mmm", "property": "random alloy", "of": {"alloy": "Nb1-xScxB2", "x": 0.25}, "method": {"name": "r²SCAN on a special quasirandom cell of 60 atoms, at 0 K and without the entropy of mixing", "program": "The DFT code, and icet 4.0 for the arrangement", "known_error": "We have no test on such alloys, and in our tests on eight alloys of two metals, the mixing energy missed the measured or fitted one by 17 meV per atom on average, and by 48 in Cu–Au."}, "notes": ["Neither end member was found to have moments, and the cell was calculated without spin.", "The distances are means over each shared site's 12 nearest atoms."], "values": {"mixing_energy_meV_per_atom": -76.7, "interaction_parameter_eV_per_shared_site": -1.228, "formation_energy_eV_per_atom": -0.868, "density_g_per_cm3": 6.09, "volume_Å3_per_atom": 9.33, "volume_above_vegards_law_percent": -1.1, "mean_nearest_neighbour_distances_Å": {"Nb–B": 2.46, "Sc–B": 2.45}}, "structure": {"cell": {"a": 3.1, "c": 3.362}, "sites": [[{"Nb": 0.75, "Sc": 0.25}, "1a", 0, 0, 0], ["B", "2d", "1/3", "2/3", 0.5]], "relaxed_in": "r²SCAN", "starting_structure": "one between the relaxed NbB2 and ScB2, both begun in the structure of NbB2, which is a calculated one from the Materials Project"}, "ground_state": {"method": "r²SCAN", "program": "dft", "energy_above_hull_meV_per_atom": 0}, "notes_on_the_results": {"notes": ["Among measured and predicted phases the hull is of ScNb5B12 (P-1) and ScNbB4 (P6/mmm), and lies 77 meV per atom below the end members in this structure, from which the mixing energy is taken.", "The mixing energy takes the end members on the cell's own k-points, and would be −76.8 meV per atom with them on their usual meshes. In our tests on small cells of metals, the k-points left errors of up to 4 meV per atom in the mixing energy.", "The structure is the supercell's average, in NbB2's symmetry, and the atoms lie up to 0.04 Å from its sites. A learned potential took the relaxation's first steps, and DFT finished it.", "The formation energy is relative to bcc Nb, hcp Sc (ferromagnetic in r²SCAN, unlike the real metal; the moments lower that metal by about 40 meV per Sc atom) and α-rhombohedral B.", "Another structure of this formula, one from our own calculations in space group P6/mmm, lies 3 meV per atom above the crystal, which counts as a tie, and has nearly the same volume."]}, "run_times": {"this_property": ["r²SCAN single point, 5 runs (3 atoms): from 2 s (11×11×11 k-mesh, light settings) to 19 s (3,600 k-points) on 4 vCPUs (AMD EPYC), summing to 31 s.", "r²SCAN relaxation, 2 runs (3 atoms, 6 steps): 4 s (1,584 k-points) and 8 s (8,820 k-points) on 4 vCPUs (AMD EPYC).", "r²SCAN single point with band energies (3 atoms, 2,028 k-points, bands at 540 k-points): 6 s on 4 vCPUs (AMD EPYC).", "The learned potential PET-MAD, first guess at the structure, which DFT may not use (3 atoms): 17 s on 4 vCPUs (AMD EPYC).", "r²SCAN single point, 5 runs (3 atoms): from 5 s (448 k-points, spin-polarised) to 52 s (3,600 k-points) on 4 vCPUs (Intel Xeon), summing to 77 s.", "r²SCAN single point (60 atoms, 180 k-points): 61 s on 16 vCPUs (AMD EPYC).", "r²SCAN relaxation, 2 runs (3 atoms): 10 s (1,584 k-points, 8 steps) and 15 s (8,379 k-points, 4 steps) on 4 vCPUs (Intel Xeon).", "r²SCAN relaxation (60 atoms, 80 k-points, 5 steps): 2.7 min on 16 vCPUs (Intel Xeon).", "r²SCAN single point with band energies (3 atoms, 1,617 k-points, bands at 500 k-points): 13 s on 4 vCPUs (Intel Xeon).", "The learned potential PET-MAD, relaxations of the shaken end members, with the choice of their supercell (60 atoms): 39 s on 4 vCPUs (Intel Xeon).", "icet and the learned potential PET-MAD, search for a special quasirandom structure, and its relaxation to start DFT from (60 atoms): 30 s on 4 vCPUs (Intel Xeon).", "Together these used 76 vCPU-minutes.", "Its runs, timed or not, include those on its pure end members."]}}